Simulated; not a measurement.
{"formula": "SrGe4O9", "space_group": "P321", "property": "effective masses", "method": {"name": "r²SCAN without spin–orbit coupling or phonons, as the bare bands' conductivity masses, averaged over each edge's carriers at 300 K", "program": "The DFT code and BoltzTraP2 26.3.1"}, "notes": ["A carrier's mass is the harmonic mean over directions.", "The distance to the next band is the least at one k-point, among the states within 0.1 eV of the edge.", "Values are capped at 50 mₑ. A heavier mass is only rough, and the interpolation's noise can make it far too light.", "Coordinates of k are in the reciprocal axes of the conventional cell.", "The remaining notes are on the crystal's structure and ground state.", "The gap in r²SCAN is typically 20 to 30% too narrow, by our tests."], "caution": "Some of these results are doubtful; see the notes after them.", "values": {"electron_mass_mₑ": 0.39, "electron_masses_by_direction_mₑ": {"in the ab plane": 0.4, "along c": 0.37}, "electron_density_of_states_mass_mₑ": 0.38, "effective_density_of_conduction_states_at_300_K_per_cm3": 6e+18, "conduction_bottom_at": "Γ", "distance_to_the_next_conduction_band_eV": 1.66, "hole_mass_mₑ": 7.1, "hole_masses_by_direction_mₑ": {"in the ab plane": "over 50", "along c": 2.6}, "hole_density_of_states_mass_mₑ": 21, "effective_density_of_valence_states_at_300_K_per_cm3": 2.3e+21, "valence_top_at": "near k = (0, 0, 0.34)", "distance_to_the_next_valence_band_eV": 0.0}, "structure": {"cell": {"a": 11.377, "c": 4.77}, "sites": [["Sr", "3e", 0.3273, 0, 0], ["Ge", "1a", 0, 0, 0], ["Ge", "2d", "1/3", "2/3", 0.1075], ["Ge", "3f", 0.8204, 0, 0.5], ["Ge", "6g", 0.1499, 0.6591, 0.6007], ["O", "3f", 0.5112, 0, 0.5], ["O", "6g", 0.0608, 0.1545, 0.237], ["O", "6g", 0.1102, 0.7851, 0.7056], ["O", "6g", 0.1799, 0.5776, 0.8785], ["O", "6g", 0.2498, 0.5105, 0.3285]], "relaxed_in": "r²SCAN", "starting_structure": "a measured one from the Crystallography Open Database"}, "ground_state": {"method": "r²SCAN", "program": "dft", "energy_above_hull_meV_per_atom": 0, "magnetic_order": "none"}, "notes_on_the_results": {"notes": ["The valence band comes within 0.02 eV of its top at Γ too.", "Holes, whose edge lies at a point near k = (0, 0, 0.34): 63 mₑ in the ab plane and 2.56 along c, with a harmonic mean of 7.11. Their band comes within 0.02 eV of that edge at Γ, where the gap counts as direct. Their density-of-states mass, with all bands and valleys, is 20.6 mₑ. At the edge's own wavevector, the next band lies 0.05 eV lower. Among the states within 0.1 eV of the edge, that vertical distance falls to zero."], "on_the_method": {"known_error": "We have no test on bands as narrow as its holes', whose masses depend strongly on the functional, and whose real carriers often hop as small polarons, while in our tests the electrons' masses of 12 semiconductors were 8% off HSE06's."}}, "run_times": {"this_property": ["r²SCAN single point with band energies, 5 runs (42 atoms, 20 k-points): from 64 s (bands at 24 k-points) to 5.6 min (bands at 320 k-points) on 16 vCPUs (AMD EPYC), summing to 16 min.", "r²SCAN single point with band energies (42 atoms, 20 k-points, bands at 1 k-point): 28 s on 4 vCPUs (AMD EPYC).", "BoltzTraP2, band interpolation and Boltzmann transport (42 atoms, 15 bands, 326 irreducible k-points): 6 s on 4 vCPUs (AMD EPYC).", "Together these used 4.2 vCPU-hours."]}}